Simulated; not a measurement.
{"material": "amorphous Nb₆₇Hf₂₃Pb₁₀ oxide", "family": "optical oxide films and glasses", "design": {"base": "Nb", "second": "Hf", "second_percent": 23, "third": "Pb", "third_percent": 10, "fourth": null, "fourth_percent": 0}, "nominal_atomic_percent": {"Hf": 7.11, "Nb": 20.71, "O": 69.09, "Pb": 3.09}, "method": "One cell of this glass, which learned potentials quenched from the melt and DFT then relaxed. One cell's values scatter about the glass's. Springs kept the hot anions from pairing. So fast a quench leaves more disorder than a real glass has, and the composition may really crystallise or unmix. VASP then calculated the cells in r²SCAN+rVV10 at one k-point, without spin. A cell counts as relaxed if no force is over 0.15 eV/Å. A learned potential proposes how the ions follow a strain or a field, and directions in which it slides are pinned. That can leave one cell's modulus a fifth too high. The moduli are Voigt's averages, an upper bound. Neighbours are counted within 1.32 times the cation's usual distance to its three nearest anions, and their means are over the cations. The mean bond length averages each kind of bond's median. The formation energy is from the elements' crystals and molecules, whose runs had their own cutoff and k-meshes, with no correction. The electrons' responses are plain r²SCAN's. The spectrum is of independent electrons on a finer mesh, with the empty bands raised by HSE06's shift. Tauc's line is fitted where α is 30,000 to 200,000 per cm, and no gap is given where it ends well below the cells' lowest transitions. The index is at 633 nm, from ε∞ in a finite field, with that spectrum's dispersion.", "check_against_measurements": {"summary": "Against measurements on dense films and bulk glasses of oxides and oxynitrides, this method's mean error, and its root-mean-square error in a change, were: density 1% low and 5% (45 cases); Young's modulus 18% low and 21% (29 cases); index 1% high and 3% (34 cases); dielectric constant κ 3% low and 37% (76 cases); Tauc gap 13% low and 23% (31 cases, and 1 with no value). Over amorphous materials of all sorts, they were 1% high and 2% for 50 bond lengths, and 1% high and 13% for 53 coordination numbers. No formation energy or thermal conductivity was compared.", "properties": {"density": {"bar": "met", "least_change_taken_as_resolved": "12%"}, "Young's modulus": {"bar": "missed, with an error in a change of 21% (23% among films), against a bar of 11% and 64% for predicting no change", "least_change_taken_as_resolved": "26%"}, "refractive index": {"bar": "missed, with an error in a change of 4.1% among films, against a bar of 3.5% and 19% for predicting no change", "least_change_taken_as_resolved": "7%"}, "dielectric constant κ": {"bar": "missed, with an error in a change of 37% (45% among films), against a bar of 15% and 90% for predicting no change", "least_change_taken_as_resolved": "57%"}, "Tauc gap": {"bar": "missed, with an error in a change of 23%, against a bar of 9% and 39% for predicting no change", "least_change_taken_as_resolved": "26%"}, "mean bond length": {"bar": "missed, with an error in a change of 2.7% among films, against a bar of 2% and 22% for predicting no change", "least_change_taken_as_resolved": "4%"}, "mean coordination number": {"bar": "missed, with an error in a change of 13% (15% among films), against a bar of 10% and 69% for predicting no change", "least_change_taken_as_resolved": "17%"}}}, "atoms_in_the_cell": {"Hf": 7, "Nb": 20, "O": 67, "Pb": 3}, "density_g_per_cm3": 5.809, "youngs_modulus_gpa": 61.781, "mean_coordination": 5.867, "mean_bond_length_angstrom": 2.063, "formation_energy_ev_per_atom": -2.961, "static_dielectric_constant": 21.565, "refractive_index": 2.166, "tauc_gap_ev": 4.206, "bulk_modulus_gpa": 42.935, "shear_modulus_gpa": 24.513, "electronic_dielectric_constant": 4.467, "hse06_gap_between_levels_at_gamma_ev": 3.974, "failures": [], "structure_from_the_learned_potential": {"cubic_cell_side_angstrom": 11.203, "positions_angstrom": {"Hf": [[6.094, 6.066, 5.642], [10.646, 0.451, 1.455], [6.454, 1.712, 6.255], [2.084, 5.738, 2.13], [4.715, 1.025, 11.104], [10.506, 3.623, 0.963], [6.162, 1.279, 2.949]], "Nb": [[10.586, 8.156, 1.056], [8.196, 5.64, 11.071], [7.234, 7.507, 2.499], [2.382, 6.518, 6.185], [9.563, 2.349, 4.386], [7.488, 4.358, 3.12], [6.026, 3.699, 8.74], [8.737, 10.034, 7.806], [5.478, 10.562, 8.276], [4.457, 3.849, 4.032], [8.302, 10.306, 4.17], [3.958, 7.838, 3.825], [7.183, 10.387, 0.605], [2.558, 2.434, 1.679], [2.39, 5.284, 9.423], [0.429, 8.046, 8.588], [2.001, 10.931, 10.027], [3.048, 2.396, 8.388], [1.466, 3.664, 5.08], [6.55, 7.339, 8.539]], "O": [[8.741, 4.387, 1.672], [2.919, 2.106, 11.038], [5.873, 8.191, 3.591], [0.526, 10.993, 11.033], [11.041, 9.66, 1.987], [3.348, 4.561, 5.451], [5.606, 2.381, 10.012], [3.506, 7.262, 2.045], [3.085, 6.305, 7.988], [7.832, 2.314, 3.264], [5.399, 6.777, 9.85], [6.866, 5.879, 1.555], [0.399, 6.748, 1.668], [8.853, 7.34, 1.065], [3.329, 10.621, 0.101], [2.69, 2.588, 3.925], [8.54, 1.733, 5.773], [9.802, 0.018, 8.581], [4.958, 5.699, 3.867], [11.001, 8.34, 10.492], [7.11, 4.422, 10.256], [1.477, 1.139, 8.81], [5.87, 10.64, 10.331], [6.552, 1.023, 0.894], [7.145, 0.169, 7.612], [0.078, 2.386, 5.286], [1.336, 1.123, 2.007], [4.903, 2.539, 7.457], [1.09, 5.134, 6.302], [9.598, 0.209, 3.488], [0.673, 6.29, 9.01], [4.884, 0.042, 6.629], [6.981, 7.552, 6.64], [5.013, 8.823, 8.191], [1.84, 9.293, 9.094], [1.524, 3.654, 9.083], [5.029, 1.925, 4.611], [8.909, 9.957, 5.899], [6.806, 0.198, 4.722], [8.988, 10.552, 0.502], [3.478, 9.547, 3.96], [3.922, 4.089, 9.097], [6.514, 8.603, 0.952], [9.965, 8.504, 7.937], [1.003, 4.626, 3.606], [4.263, 7.203, 5.749], [4.25, 1.412, 1.954], [9.869, 4.937, 10.705], [2.258, 6.811, 4.194], [10.339, 2.299, 2.481], [7.342, 2.94, 7.749], [2.593, 5.959, 11.143], [8.096, 6.773, 9.541], [3.906, 0.538, 9.022], [5.891, 3.446, 2.575], [7.003, 10.574, 2.532], [6.316, 4.002, 5.141], [1.268, 3.931, 1.143], [3.47, 4.212, 2.304], [7.518, 6.151, 4.012], [2.378, 2.451, 6.726], [1.293, 7.918, 6.797], [7.41, 9.215, 8.909], [10.345, 1.98, 11.132], [6.067, 5.468, 7.668], [8.596, 8.608, 3.343], [9.113, 4.128, 4.331]], "Pb": [[4.083, 8.075, 11.118], [3.138, 0.383, 5.143], [10.552, 2.204, 8.795]]}}, "structure_relaxed_by_dft": {"cubic_cell_side_angstrom": 11.113, "positions_angstrom": {"Hf": [[6.088, 6.085, 5.605], [10.525, 0.437, 1.484], [6.535, 1.858, 6.089], [2.076, 5.712, 2.101], [4.67, 1.002, 11.02], [10.375, 3.631, 0.915], [6.082, 1.241, 2.918]], "Nb": [[10.451, 8.099, 1.049], [7.986, 5.579, 10.89], [7.187, 7.457, 2.459], [2.464, 6.548, 6.195], [9.538, 2.325, 4.35], [7.418, 4.341, 3.111], [5.906, 3.691, 8.621], [8.583, 10.044, 7.777], [5.138, 10.443, 8.049], [4.423, 3.815, 3.995], [8.208, 10.199, 4.115], [3.958, 7.828, 3.731], [7.132, 10.309, 0.489], [2.467, 2.367, 1.726], [2.258, 5.271, 9.288], [0.462, 8.045, 8.503], [1.981, 10.881, 10.004], [3.001, 2.344, 8.308], [1.498, 3.699, 5.11], [6.794, 7.269, 8.515]], "O": [[8.594, 4.344, 1.624], [2.699, 1.854, 11.011], [5.895, 8.173, 3.654], [0.521, 10.899, 11.021], [10.966, 9.56, 2.017], [3.4, 4.565, 5.456], [5.163, 2.59, 10.003], [3.527, 7.219, 1.973], [3.095, 6.484, 8.042], [7.728, 2.298, 3.35], [6.037, 6.582, 10.131], [6.739, 5.837, 1.558], [0.356, 6.672, 1.647], [8.69, 7.287, 0.946], [3.391, 10.406, 0.069], [2.681, 2.579, 3.93], [8.578, 1.678, 5.801], [9.488, 0.237, 8.537], [4.983, 5.676, 3.823], [10.958, 8.288, 10.415], [7.139, 4.16, 10.105], [1.401, 1.105, 8.716], [5.888, 10.654, 10.126], [6.519, 1.05, 0.848], [6.793, 0.036, 7.395], [0.131, 2.386, 5.26], [1.297, 1.045, 2.194], [4.956, 2.289, 7.413], [1.2, 5.112, 6.408], [9.548, 0.214, 3.523], [0.598, 6.225, 8.879], [4.168, 10.592, 6.544], [7.094, 7.509, 6.623], [5.169, 8.627, 8.4], [1.864, 9.27, 8.988], [1.495, 3.558, 9.098], [5.016, 1.961, 4.597], [8.721, 9.829, 5.847], [6.7, 0.19, 4.694], [8.958, 10.431, 0.502], [3.449, 9.543, 3.801], [3.798, 4.145, 8.633], [6.372, 8.599, 0.956], [10.02, 8.682, 7.82], [1.032, 4.669, 3.647], [4.308, 7.225, 5.717], [4.201, 1.394, 1.948], [9.745, 4.911, 10.611], [2.305, 6.814, 4.182], [10.214, 2.303, 2.457], [7.307, 2.962, 7.688], [2.583, 5.81, 11.02], [8.385, 6.556, 9.218], [3.804, 0.541, 8.981], [5.833, 3.422, 2.544], [6.984, 10.516, 2.464], [6.329, 4.005, 5.14], [1.234, 3.872, 1.191], [3.436, 4.168, 2.286], [7.522, 6.144, 3.985], [2.397, 2.384, 6.634], [1.312, 7.925, 6.682], [7.663, 9.065, 9.081], [10.248, 1.965, 11.036], [6.005, 5.471, 7.632], [8.609, 8.542, 3.207], [9.076, 4.106, 4.289]], "Pb": [[4.229, 7.928, 10.875], [2.616, 0.214, 4.999], [10.406, 2.348, 8.72]]}}, "run_times": ["melt and quench on the learned potential PET-MAD-S 1.6 (with VASP's single points, to correct its pressure), 6 runs (97 to 104 atoms): 8,377 to 9,387 s each on 4 vCPUs (AMD EPYC).", "r²SCAN+rVV10 relaxation in VASP, 6 runs (97 to 104 atoms): 499 to 1,018 s each on 16 vCPUs (AMD EPYC, Intel Xeon).", "r²SCAN response to a field in VASP, 4 runs (97 atoms): 2,263 to 5,903 s each on 16 vCPUs (AMD EPYC, Intel Xeon).", "r²SCAN+rVV10 force constants in VASP, 4 runs (97 atoms): 660 to 1,036 s each on 16 vCPUs (AMD EPYC, Intel Xeon).", "r²SCAN+rVV10 elastic constants in VASP, 6 runs (97 to 104 atoms): 1,184 to 2,268 s each on 16 vCPUs (AMD EPYC, Intel Xeon).", "HSE06 levels in VASP, 4 runs (97 atoms): 181 to 456 s each on 16 vCPUs (AMD EPYC, Intel Xeon).", "r²SCAN optical spectrum in VASP, 4 runs (97 atoms): 841 to 1,052 s each on 16 vCPUs (AMD EPYC, Intel Xeon).", "r²SCAN response to a field in VASP (again, by damped steps, as the Born charges had missed their sum rule), 3 runs (97 atoms): 4,401 to 7,169 s each on 16 vCPUs (AMD EPYC, Intel Xeon)."]}